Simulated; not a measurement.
{"material": "ZrO2 with Sr on 3.12% of the cation sites and Nb on 6.25% of the cation sites, stress-free", "wanted": "its permittivity, stiffness and piezoelectric constants", "series": ["Fluorite oxides with 1 Sr on cation sites and 2 Nb on cation sites, in a cell of 32 formula units, stress-free: the host changes", "ZrO2 with 1 X on cation sites and 2 Nb on cation sites, in a cell of 32 formula units, stress-free: the element X changes", "ZrO2 with n Sr on cation sites and 2n Nb on cation sites, in a cell of 32 formula units, stress-free: the number n changes"], "method": "Plane-wave PAW DFT in our DFT code, at 0 K, in a neutral periodic cell of 32 formula units, Zr29Nb2SrO64, with a smooth cutoff centred at 570 eV (510 in HSE06). Structures were searched with the learned potential PET-MAD, and relaxed on the forces of r²SCAN+rVV10. The cations are in one fixed quasi-random arrangement. The search for the tetragonal phase leans against forms in which Hf and Zr lose their eighth bond, so such a form can lie lower. The cell's edges are relaxed and its angles held, but for the monoclinic one. Values in r²SCAN, PBEsol, LDA and HSE06 are each relaxed again in that functional, on its own lattice. Gaps are between the last filled and the first empty level on four k-points that include Γ, after a search for lower electronic states. Optical permittivities and Born charges are by perturbation theory, on k-points that our DFT code refines. The ions' harmonic response, the stiffness and the Berry phases are by finite differences on the k-point (¼, ¼, ¼), and in HSE06 on those four points.", "definitions": "Permittivities are relative and at fixed strain, stiffnesses are at fixed field, and piezoelectric constants are the proper ones. All are those of one domain, with no part from moving walls, hopping defects or a change of phase. Axes 1, 2 and 3 are x, y and z, which lie along or near each cell's a, b and c. In the polar phase a is the long axis, and c points along the polarisation as counted from the fluorite structure. The tetragonal phase has a cell like the fluorite's, and its fourfold axis is that of its largest shift, which is usually a. d33f is along c, with the plane across it clamped. A mean is a third of the trace. The effective polar frequency is that at which one vibration with all the Born charges' strength would give the ions' part of the permittivity. The shifts are means along axis 3, for a field or a strain along it, and linearity is tested only there. Coordinations are Hoppe's effective ones.", "known_errors": ["Mean errors of r²SCAN+rVV10 against measurements at room temperature, with marks that were set beforehand: monoclinic and polar fluorites' static permittivity, 17% on 4 values (mark 25%); bulk yttria-stabilised zirconia's static permittivity, 21% on 4 values (mark 20%) and 44% on 1 change with doping, which misses; doped tetragonal and cubic films' static permittivity, 41% on 6 values (mark 25%), which misses; yttria-stabilised zirconia's optical permittivity, 9% on 1 value (mark 10%).", "For HfO2 and its alloys alone, the sizes were off by these amounts: static permittivity −31 to +145% (8 values).", "For ZrO2 and its alloys alone, the sizes were off by these amounts: static permittivity −11 to +27% (6 values); optical permittivity +9% (1 value).", "Laboratories differ by up to about half on these permittivities. Stiffnesses, piezoelectric constants, strained films and uncompensated vacancies weren't checked against measurements.", "Against denser k-meshes, in one or two doped cells, the semilocal permittivities, stiffnesses and e33 moved by 0.2% at most, and the shears' e by under 2%, but the one k-point splits tetragonal HfO2's two equal principal values by up to 6%.", "In 16 polar cells VASP, along our DFT code's patterns of shifts, differed on average by 2.9% in the ions' part of ε33, 3.7% in e33 and 0.6% in C33.", "In 3 doped hafnias, the standard deviation between two or three quasi-random arrangements was 0 to 2% in the monoclinic phase's mean static permittivity, 1 to 5% in the polar one's, 18 to 39% in the tetragonal one's and 7 to 43% in e33.", "In 5 doped zirconias, the standard deviation between two or three quasi-random arrangements was 0 to 1% in the monoclinic phase's mean static permittivity, 1 to 10% in the polar one's, 2 to 7% in the tetragonal one's and 3 to 32% in e33."], "doubts": ["Some of these results are doubtful; see the notes after them."], "phases": {"polar orthorhombic (Pca2₁)": {"mean_static_permittivity": {"r²SCAN+rVV10": 26.4, "r²SCAN": 27.4, "PBEsol": 27.7, "LDA": 25.6, "HSE06": 26.5}, "static_permittivity_11_22_33": {"r²SCAN+rVV10": [22.5, 28.7, 27.8], "r²SCAN": [23.0, 30.1, 29.1], "PBEsol": [23.9, 30.8, 28.5], "LDA": [22.3, 28.3, 26.2], "HSE06": [22.1, 29.1, 28.2]}, "mean_optical_permittivity": {"r²SCAN+rVV10": 5.12, "r²SCAN": 5.09, "PBEsol": 5.59, "LDA": 5.57, "HSE06": 4.72}, "e33_C_per_m2": {"r²SCAN+rVV10": -1.71, "r²SCAN": -1.56, "PBEsol": -1.57, "LDA": -1.8, "HSE06": -1.5}, "e31_C_per_m2": {"r²SCAN+rVV10": -1.95, "r²SCAN": -2.33, "PBEsol": -1.81, "LDA": -1.37, "HSE06": -2.49}, "e32_C_per_m2": {"r²SCAN+rVV10": -1.97, "r²SCAN": -2.02, "PBEsol": -1.84, "LDA": -1.73, "HSE06": -1.95}, "e15_C_per_m2": {"r²SCAN+rVV10": -0.25, "r²SCAN": -0.31, "PBEsol": -0.25, "LDA": -0.17, "HSE06": -0.34}, "e24_C_per_m2": {"r²SCAN+rVV10": 0.82, "r²SCAN": 0.83, "PBEsol": 0.86, "LDA": 0.84, "HSE06": 0.74}, "d33_pm_per_V": {"r²SCAN+rVV10": -2.7, "r²SCAN": -1.9, "PBEsol": -2.5, "LDA": -3.6, "HSE06": -1.6}, "d31_pm_per_V": {"r²SCAN+rVV10": -3.5, "r²SCAN": -5.5, "PBEsol": -3.3, "LDA": -1.2, "HSE06": -6.5}, "d32_pm_per_V": {"r²SCAN+rVV10": -3.2, "r²SCAN": -3.0, "PBEsol": -3.0, "LDA": -2.8, "HSE06": -2.6}, "d15_pm_per_V": {"r²SCAN+rVV10": -2.8, "r²SCAN": -3.9, "PBEsol": -3.1, "LDA": -1.8, "HSE06": -4.4}, "d24_pm_per_V": {"r²SCAN+rVV10": 9.8, "r²SCAN": 10.2, "PBEsol": 11.0, "LDA": 10.1, "HSE06": 8.7}, "d33f_pm_per_V": {"r²SCAN+rVV10": -4.83, "r²SCAN": -4.35, "PBEsol": -4.57, "LDA": -5.08, "HSE06": -4.01}, "C11_C22_C33_GPa": {"r²SCAN+rVV10": [352, 371, 355], "r²SCAN": [323, 368, 360], "PBEsol": [343, 360, 346], "LDA": [384, 379, 354], "HSE06": [314, 382, 376]}, "C23_C13_C12_GPa": {"r²SCAN+rVV10": [121, 103, 138], "r²SCAN": [121, 93, 123], "PBEsol": [121, 105, 137], "LDA": [129, 123, 160], "HSE06": [124, 88, 119]}, "C44_C55_C66_GPa": {"r²SCAN+rVV10": [84, 85, 121], "r²SCAN": [82, 78, 115], "PBEsol": [78, 80, 115], "LDA": [84, 90, 126], "HSE06": [85, 76, 115]}, "Hill_bulk_and_shear_moduli_GPa": {"r²SCAN+rVV10": [200, 104], "r²SCAN": [191, 101], "PBEsol": [197, 99], "LDA": [215, 105], "HSE06": [191, 102]}, "gap_eV": {"r²SCAN+rVV10": 3.53, "r²SCAN": 3.54, "PBEsol": 3.11, "LDA": 3.12, "HSE06": 4.74}, "lattice_constants_A": {"r²SCAN+rVV10": [5.279, 5.066, 5.092], "r²SCAN": [5.296, 5.078, 5.107], "PBEsol": [5.265, 5.056, 5.08], "LDA": [5.22, 5.021, 5.039], "HSE06": [5.28, 5.062, 5.093]}, "what_explains_them_in_r²SCAN+rVV10": {"volume_per_cation_site_A3": 34.04, "density_g_per_cm3": 6.01, "by_element": {"Nb": {"coordination": 6.5, "bond_A": 2.048, "bader_charge_e": 2.88, "mean_born_charge_e": 6.27, "shift_against_O_pm_per_MV_per_cm": 0.9, "shift_against_O_pm_per_percent_of_strain": -1.22}, "Zr": {"coordination": 6.7, "bond_A": 2.145, "bader_charge_e": 2.69, "mean_born_charge_e": 5.39, "shift_against_O_pm_per_MV_per_cm": 0.93, "shift_against_O_pm_per_percent_of_strain": -1.23}, "Sr": {"coordination": 6.9, "bond_A": 2.388, "bader_charge_e": 1.59, "mean_born_charge_e": 2.65, "shift_against_O_pm_per_MV_per_cm": 0.96, "shift_against_O_pm_per_percent_of_strain": -2.2}, "O": {"coordination": 3.3, "bond_A": 2.138, "bader_charge_e": -1.33, "mean_born_charge_e": -2.68}}, "largest_shear_stress_that_the_held_shape_leaves_GPa": 0.4, "anions'_mean_polar_shift_A": 0.29, "effective_polar_frequency_per_cm": 298, "ions'_part_of_the_permittivity_33": {"linear": 22.8, "between fields of ±1 MV/cm": 22.8}, "with_the_ions_clamped": {"e33_C_per_m2": 0.66, "C33_GPa": 417}, "ions'_part_of_e33_C_per_m2": {"linear": -2.37, "between strains of ±0.5%": -2.37}}}, "tetragonal (P4₂/nmc)": {"mean_static_permittivity": {"r²SCAN+rVV10": 42.8, "r²SCAN": 53.4, "PBEsol": 46.2, "LDA": 38.2, "HSE06": 41.2}, "static_permittivity's_principal_values": {"r²SCAN+rVV10": [21.4, 48.3, 58.7], "r²SCAN": [19.8, 62.8, 77.6], "PBEsol": [22.1, 55.9, 60.7], "LDA": [23.5, 44.3, 46.9], "HSE06": [20.4, 48.9, 54.3]}, "mean_optical_permittivity": {"r²SCAN+rVV10": 5.14, "r²SCAN": 5.1, "PBEsol": 5.6, "LDA": 5.61, "HSE06": 4.74}, "Hill_bulk_and_shear_moduli_GPa": {"r²SCAN+rVV10": [171, 57]}, "gap_eV": {"r²SCAN+rVV10": 3.86, "r²SCAN": 3.83, "PBEsol": 3.45, "LDA": 3.46, "HSE06": 4.98}, "lattice_constants_A": {"r²SCAN+rVV10": [5.198, 5.107, 5.087], "r²SCAN": [5.241, 5.112, 5.097], "PBEsol": [5.085, 5.183, 5.085], "LDA": [5.05, 5.112, 5.049], "HSE06": [5.223, 5.098, 5.087]}, "share_of_Hf_and_Zr_with_eight_bonds_of_those_that_vacancies_allow": {"r²SCAN+rVV10": 0.97, "r²SCAN": 0.97, "PBEsol": 1.0, "LDA": 1.0, "HSE06": 0.69}, "what_explains_them_in_r²SCAN+rVV10": {"volume_per_cation_site_A3": 33.76, "density_g_per_cm3": 6.06, "by_element": {"Nb": {"coordination": 4.4, "bond_A": 1.924, "bader_charge_e": 2.84, "mean_born_charge_e": 6.1, "shift_against_O_pm_per_MV_per_cm": 2.44}, "Zr": {"coordination": 6.8, "bond_A": 2.157, "bader_charge_e": 2.7, "mean_born_charge_e": 5.47, "shift_against_O_pm_per_MV_per_cm": 2.05}, "Sr": {"coordination": 7.9, "bond_A": 2.421, "bader_charge_e": 1.59, "mean_born_charge_e": 2.57, "shift_against_O_pm_per_MV_per_cm": 2.37}, "O": {"coordination": 3.2, "bond_A": 2.144, "bader_charge_e": -1.34, "mean_born_charge_e": -2.71}}, "anions'_mean_tetragonal_shift_along_a_b_c_A": [0.24, 0.11, 0.04], "effective_polar_frequency_per_cm": 225, "ions'_part_of_the_permittivity_33": {"linear": 52.6, "between fields of ±1 MV/cm": 52.8}}}, "monoclinic (P2₁/c)": {"mean_static_permittivity": {"r²SCAN+rVV10": 21.0, "r²SCAN": 21.4, "PBEsol": 21.9, "LDA": 20.5, "HSE06": 20.6}, "static_permittivity's_principal_values": {"r²SCAN+rVV10": [16.7, 22.3, 24.0], "r²SCAN": [17.1, 22.7, 24.5], "PBEsol": [17.4, 23.0, 25.1], "LDA": [16.4, 21.6, 23.6], "HSE06": [16.8, 21.5, 23.5]}, "mean_optical_permittivity": {"r²SCAN+rVV10": 4.97, "r²SCAN": 4.92, "PBEsol": 5.39, "LDA": 5.39, "HSE06": 4.56}, "Hill_bulk_and_shear_moduli_GPa": {"r²SCAN+rVV10": [161, 91]}, "gap_eV": {"r²SCAN+rVV10": 3.55, "r²SCAN": 3.52, "PBEsol": 3.1, "LDA": 3.14, "HSE06": 4.66}, "lattice_constants_A": {"r²SCAN+rVV10": [5.284, 5.13, 5.24], "r²SCAN": [5.33, 5.157, 5.233], "PBEsol": [5.294, 5.132, 5.218], "LDA": [5.235, 5.087, 5.188], "HSE06": [5.328, 5.155, 5.204]}, "what_explains_them_in_r²SCAN+rVV10": {"angles_deg": [90.0, 90.0, 99.0], "volume_per_cation_site_A3": 35.07, "density_g_per_cm3": 5.834, "by_element": {"Nb": {"coordination": 6.6, "bond_A": 2.048, "bader_charge_e": 2.88, "mean_born_charge_e": 6.29, "shift_against_O_pm_per_MV_per_cm": 0.68}, "Zr": {"coordination": 6.7, "bond_A": 2.142, "bader_charge_e": 2.68, "mean_born_charge_e": 5.33, "shift_against_O_pm_per_MV_per_cm": 0.6}, "Sr": {"coordination": 6.8, "bond_A": 2.377, "bader_charge_e": 1.58, "mean_born_charge_e": 2.61, "shift_against_O_pm_per_MV_per_cm": 0.47}, "O": {"coordination": 3.4, "bond_A": 2.137, "bader_charge_e": -1.33, "mean_born_charge_e": -2.65}}, "largest_shear_stress_that_the_held_shape_leaves_GPa": 0.5, "effective_polar_frequency_per_cm": 339, "ions'_part_of_the_permittivity_33": {"linear": 17.2, "between fields of ±1 MV/cm": 17.2}}}}, "changes": {"from": "ZrO2, stress-free", "the polar phase's mean static permittivity": {"r²SCAN+rVV10": 1.4, "r²SCAN": 1.6, "PBEsol": 1.3, "LDA": 1.1, "HSE06": 1.7, "methods_agree_on_the_sign": "yes"}, "the polar phase's e33, in C/m²": {"r²SCAN+rVV10": -0.05, "r²SCAN": -0.08, "PBEsol": -0.01, "LDA": -0.02, "HSE06": -0.09, "methods_agree_on_the_sign": "too close to tell"}, "the polar phase's d33 with its plane clamped, in pm/V": {"r²SCAN+rVV10": -0.4, "r²SCAN": -0.45, "PBEsol": -0.28, "LDA": -0.32, "HSE06": -0.45, "methods_agree_on_the_sign": "yes"}, "the tetragonal phase's mean static permittivity": {"r²SCAN+rVV10": -5.9, "r²SCAN": -3.4, "PBEsol": -5.3, "LDA": -2.0, "HSE06": -11.1, "methods_agree_on_the_sign": "yes"}, "the monoclinic phase's mean static permittivity": {"r²SCAN+rVV10": 1.2, "r²SCAN": 1.3, "PBEsol": 1.3, "LDA": 1.0, "HSE06": 1.4, "methods_agree_on_the_sign": "yes"}}, "r²SCAN+rVV10_structure_of_the_polar_phase": {"cell_A": [[10.558, 0.0, 0.0], [0.0, 10.133, 0.0], [0.0, 0.0, 10.183]], "fractional_positions": {"Nb": "0.9833 0.9922 0.9987; 0.4847 0.4871 0.5028", "Zr": "0.9851 0.9898 0.5002; 0.0161 0.7591 0.7520; 0.0192 0.7562 0.2480; 0.9848 0.4906 0.0003; 0.9849 0.4895 0.4980; 0.0143 0.2608 0.7515; 0.0130 0.2593 0.2516; 0.7635 0.9900 0.7494; 0.7661 0.9931 0.2486; 0.7328 0.7591 0.9999; 0.7363 0.7583 0.4943; 0.7674 0.4932 0.2505; 0.7364 0.2608 0.9968; 0.7355 0.2566 0.5011; 0.4840 0.9940 0.0042; 0.4850 0.9882 0.5000; 0.5136 0.7639 0.7569; 0.5154 0.7562 0.2502; 0.4855 0.4906 0.9999; 0.5142 0.2553 0.7485; 0.5172 0.2588 0.2497; 0.2649 0.9936 0.7500; 0.2660 0.9915 0.2514; 0.2360 0.7581 0.0020; 0.2349 0.7576 0.5015; 0.2644 0.4944 0.7498; 0.2664 0.4896 0.2507; 0.2372 0.2592 0.9963; 0.2328 0.2563 0.5004", "Sr": "0.7592 0.4967 0.7469", "O": "0.8662 0.8616 0.8780; 0.8843 0.8524 0.6240; 0.8667 0.8545 0.3702; 0.8934 0.8642 0.1205; 0.9469 0.5996 0.8321; 0.8219 0.5913 0.5370; 0.9421 0.5844 0.3075; 0.8172 0.5919 0.0691; 0.8803 0.3428 0.8826; 0.8894 0.3462 0.6155; 0.8655 0.3538 0.3717; 0.8837 0.3548 0.1264; 0.9387 0.0837 0.8249; 0.8173 0.0859 0.5684; 0.9340 0.0896 0.3189; 0.8198 0.0862 0.0630; 0.6133 0.9106 0.8761; 0.6322 0.8852 0.6250; 0.6162 0.8945 0.3738; 0.6354 0.8928 0.1263; 0.6757 0.6855 0.8280; 0.5655 0.6438 0.5657; 0.6856 0.6645 0.3116; 0.5640 0.6596 0.0711; 0.6045 0.3790 0.8821; 0.6159 0.3861 0.6099; 0.6125 0.3987 0.3742; 0.6368 0.3947 0.1257; 0.6892 0.1634 0.8122; 0.5703 0.1498 0.5720; 0.6855 0.1612 0.3196; 0.5710 0.1573 0.0743; 0.3657 0.8592 0.8760; 0.3829 0.8542 0.6239; 0.3664 0.8544 0.3746; 0.3836 0.8566 0.1258; 0.4356 0.5895 0.8194; 0.3226 0.5849 0.5632; 0.4384 0.5853 0.3271; 0.3175 0.5903 0.0739; 0.3617 0.3580 0.8724; 0.3840 0.3593 0.6219; 0.3680 0.3563 0.3771; 0.3861 0.3556 0.1244; 0.4305 0.0934 0.8245; 0.3196 0.0918 0.5730; 0.4336 0.0906 0.3206; 0.3152 0.0928 0.0724; 0.1116 0.8986 0.8804; 0.1353 0.8943 0.6257; 0.1176 0.8913 0.3753; 0.1334 0.8978 0.1227; 0.1922 0.6681 0.8173; 0.0719 0.6558 0.5732; 0.1877 0.6590 0.3202; 0.0726 0.6589 0.0719; 0.1196 0.3983 0.8737; 0.1355 0.3912 0.6249; 0.1171 0.3920 0.3736; 0.1355 0.3858 0.1243; 0.1834 0.1611 0.8187; 0.0691 0.1549 0.5693; 0.1825 0.1589 0.3189; 0.0614 0.1485 0.0633"}}, "notes_on_the_results": {"doubts": ["In HSE06 the tetragonal cell has distorted with the cell's own period, and only 69% of the Hf and Zr that could have eight bonds keep them. That can halve its permittivity. The other methods are in a less distorted form."]}, "run_times": ["one phase's search with PET-MAD, and its r²SCAN+rVV10 relaxations in our DFT code, 6 runs (96 atoms): 163 to 367 s each on 8 vCPUs (AMD EPYC, Intel Xeon).", "r²SCAN+rVV10 relaxations and responses to fields and strains, for 3 phases, in our DFT code (96 atoms): 3,090 s on 16 vCPUs (AMD EPYC).", "the phases relaxed again in r²SCAN, in our DFT code, with steps from PET-MAD (96 atoms): 133 s on 8 vCPUs (AMD EPYC).", "r²SCAN relaxations and responses to fields and strains, for 3 phases, in our DFT code (96 atoms): 2,647 s on 16 vCPUs (Intel Xeon).", "the phases relaxed again in PBEsol, in our DFT code, with steps from PET-MAD (96 atoms): 258 s on 8 vCPUs (Intel Xeon).", "PBEsol relaxations and responses to fields and strains, for 3 phases, in our DFT code (96 atoms): 1,163 s on 16 vCPUs (Intel Xeon).", "the phases relaxed again in LDA, in our DFT code, with steps from PET-MAD (96 atoms): 330 s on 8 vCPUs (Intel Xeon).", "LDA relaxations and responses to fields and strains, for 3 phases, in our DFT code (96 atoms): 2,109 s on 16 vCPUs (Intel Xeon).", "HSE06 relaxations and responses to fields and strains, for 3 phases, in our DFT code (96 atoms): 345 s on one H100."]}